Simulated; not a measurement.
{"formula": "Hf7S12", "space_group": "P-1", "property": "band gap", "method": {"name": "HSE06, without phonons or spin–orbit coupling", "program": "dft", "known_error": "In our tests HSE06 closed several narrow gaps, of up to 0.3 eV, and an optical one of 0.75 eV. A zero can also be false where the real crystal has a lower symmetry."}, "notes": ["The calculation keeps the crystal's symmetry, so it could miss a gap that needs orbitals or charges to order, or atoms to pair."], "structure": {"cell": {"a": 7.218, "b": 9.519, "c": 12.178, "alpha": 80.44, "beta": 89.81, "gamma": 79.13}, "sites": [["Hf", "1a", 0, 0, 0], ["Hf", "1d", 0.5, 0, 0], ["Hf", "2i", 0.0792, 0.667, 0.497], ["Hf", "2i", 0.169, 0.3259, 0.9978], ["Hf", "2i", 0.2524, 1.0029, 0.501], ["Hf", "2i", 0.3188, 0.7248, 0.7347], ["Hf", "2i", 0.3345, 0.6671, 0.0104], ["Hf", "2i", 0.4189, 0.3393, 0.498], ["S", "2i", 0.0299, 0.8637, 0.6269], ["S", "2i", 0.0589, 0.7521, 0.1244], ["S", "2i", 0.11, 0.5839, 0.879], ["S", "2i", 0.1314, 0.4712, 0.3773], ["S", "2i", 0.2015, 0.1963, 0.6212], ["S", "2i", 0.229, 0.0831, 0.1213], ["S", "2i", 0.2726, 0.9127, 0.8751], ["S", "2i", 0.2994, 0.803, 0.3826], ["S", "2i", 0.3643, 0.5215, 0.6293], ["S", "2i", 0.4014, 0.4116, 0.1263], ["S", "2i", 0.4349, 0.2486, 0.8748], ["S", "2i", 0.4619, 0.1369, 0.3725]], "relaxed_in": "r²SCAN", "starting_structure": "a guess, made by putting other elements into another crystal's structure, and relaxing or resizing it with learned potentials"}, "values": {"band_gap_eV": 0.0}, "ground_state": {"method": "r²SCAN", "program": "dft", "energy_above_hull_meV_per_atom": 8, "band_gap_eV": 0.0, "band_gap_with_spin_orbit_eV": 0.0, "magnetic_order": "none"}, "run_times": {"this_property": ["HSE06 single point with band energies (38 atoms, 12 k-points, bands at 11 k-points): 14 min on 32 vCPUs (AMD EPYC)."]}}